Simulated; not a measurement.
{"series": "Selective deposition: a molecule's loss from a layer of AcOH [acetic acid] on bare W(110), by each co-reactant", "what_changes": "the co-reactant", "about": "These values are gathered from the members' own records, and the series may have further members that aren't given here. A pair of members is compared in the methods that have both. The methods disagree on it if two put it in opposite orders, each by more than any stated margin, and it's otherwise too close to tell if one is within that margin. Signs are counted likewise. A percentage is null where the mean size is within the margin. Agreement between methods doesn't show that they're right.", "quantities": [{"quantity": "the energy of the fastest reaction's top, from the reactants, in eV", "methods_and_checks": ["Each member is the first loss from one small, full layer, of a molecule from its better-held half (or of the nearest pairs, for a disulfide). A molecule's going back as it came is left out of the losses by heat. Which sorts were searched depends on what lies near those molecules, such as a proton of the face's, so a difference between members may be their packings' doing. A lower path, or another reaction altogether, may exist. Plane-wave PAW DFT on slabs in the DFT code. Learned potentials proposed the structures, r²SCAN+rVV10 converged them, and any other method is a single point on those. Energies have no zero-point terms. The fastest of the searched reactions is taken for each member, by transition-state theory at 250 °C and 10 Pa, so its sort can change along the series. No rate can exceed the gas's collisions with a site. A star marks what is bound to the surface, and an amorphous face is one small patch, whose sites may not be typical. A product can fall back until its by-product leaves, or until a further step uses it up, which is assumed to take a second. An H atom that splits off an arriving molecule on a metal is assumed not to return. This method's transition states missed our check against measurements: r²SCAN+rVV10 put 18 of 19, mostly of small molecules on silicon and metals, lower against the gas than experiments do, and was off by 0.38 eV on average (76% of their mean size, or 3.7 decades in a rate at 250 °C), and rev-vdW-DF2 by 0.30 eV (59%). A second check judged r²SCAN+rVV10's mean errors by pass marks that we fixed beforehand. Its measurements are mostly of small molecules, and its desorptions mostly of weakly bound ones, near 200 K. The 55 free-energy barriers to desorption from metals were 22% off, mostly too high, which passes, but is no better than guessing one value for all (rev-vdW-DF2 was 30% off, mostly too low, and misses). Without Au and Ag r²SCAN+rVV10's error is 32%, which would miss. The 31 on bare oxides and graphite were 18% off, which passes (rev-vdW-DF2 was 29% off, and misses). The 20 prefactors of desorption were 1.5 decades off, mostly too high, which only just passes, but is no better than guessing one value for all. The 16 free-energy barriers to a first reaction on metals were 26% off, mostly too low, which misses (rev-vdW-DF2 was 26% off, mostly too low, and misses). The 14 free-energy barriers to a layer's decomposition on metals were 51% off, mostly too high, which misses, and is no better than guessing one value for all (rev-vdW-DF2 was 50% off, and misses). The worst was four times too high, in a perfect layer that left its fragments no free site, and 3 more layers gave no value. The 10 chances that a precursor reacts at a collision were 4.2 decades off, too high in 8, which misses, and is no better than guessing one value for all (rev-vdW-DF2 was 4.0 decades off, too high in 8, and misses). About half of those references are our estimates from the dose that saturates a face, whereas the calculation is for its best site. The 12 chances that H₂ or CH₄ reacts at a collision with a metal were 1.6 decades off, too high in 12, which passes (rev-vdW-DF2 was 1.0 decades off, too high in 10, and passes). The 43 full layers' densities were 27% off, which misses. On metals the outcome was right for 42 of 43 molecules that react on heating, and 18 of 27 that leave whole, which misses. Another 5 of its slowest cases hadn't ended. No rate was checked for a precursor of Mo, Ru or Hf, on a native oxide, or for any precursor on a layer. These are calculated steps on ideal slabs, and no forecast of whether or where a film grows, even where the methods agree. A rule that we built on such steps called 22 of 50 published cases of selective deposition rightly (44%), where always saying “no selectivity” gets 25."], "members": [{"member": "H₂ [hydrogen]", "note": "C₂H₃O₂* + H₂ → AcOH + H*. Its cell is the wider one. The layer is crowded, in that its weakest molecule gains 1.5 eV less than a lone one in r²SCAN+rVV10. Any one molecule's loss can relieve that, so a fast loss may only thin the layer.", "r²SCAN+rVV10": 1.62, "rev-vdW-DF2": 1.67, "optB88-vdW": 1.7}, {"member": "H₂O [water]", "note": "C₂H₃O₂* + H₂O → AcOH + OH*. Its saddle is DFT's version of a proposed path's top, and wasn't joined to the reactants and the product, so a higher one may lie on the way. Its cell is the wider one. The layer is crowded, in that its weakest molecule gains 1.5 eV less than a lone one in r²SCAN+rVV10. Any one molecule's loss can relieve that, so a fast loss may only thin the layer.", "r²SCAN+rVV10": 1.99, "rev-vdW-DF2": 2.13, "optB88-vdW": 2.13}, {"member": "NH₃ [ammonia]", "note": "C₂H₃O₂* + NH₃ → AcOH + NH₂*. In r²SCAN+rVV10 its products lie 0.56 eV above that top, which can matter more to its rate. Its cell is the wider one. The layer is crowded, in that its weakest molecule gains 1.5 eV less than a lone one in r²SCAN+rVV10. Any one molecule's loss can relieve that, so a fast loss may only thin the layer.", "r²SCAN+rVV10": 1.37, "rev-vdW-DF2": 1.5, "optB88-vdW": 1.48}], "agreement": {"margin": 0.03, "all methods": {"on_each_member's_sign": {"agree": 3, "disagree": 0}, "on_each_pair's_order": {"agree": 3, "disagree": 0}}, "rev-vdW-DF2 against r²SCAN+rVV10": {"on_each_member's_sign": {"agree": 3, "disagree": 0}, "on_each_pair's_order": {"agree": 3, "disagree": 0}, "mean_difference": 0.107, "mean_absolute_difference_as_percent_of_the_mean_size": 6.4, "mean_absolute_difference_in_changes_between_members_as_percent_of_their_mean_size": 14.5}, "optB88-vdW against r²SCAN+rVV10": {"on_each_member's_sign": {"agree": 3, "disagree": 0}, "on_each_pair's_order": {"agree": 3, "disagree": 0}, "mean_difference": 0.11, "mean_absolute_difference_as_percent_of_the_mean_size": 6.6, "mean_absolute_difference_in_changes_between_members_as_percent_of_their_mean_size": 9.7}}}, {"quantity": "the fastest reaction's barrier from the bound molecule, in eV", "methods_and_checks": ["Each member is the first loss from one small, full layer, of a molecule from its better-held half (or of the nearest pairs, for a disulfide). A molecule's going back as it came is left out of the losses by heat. Which sorts were searched depends on what lies near those molecules, such as a proton of the face's, so a difference between members may be their packings' doing. A lower path, or another reaction altogether, may exist. Plane-wave PAW DFT on slabs in the DFT code. Learned potentials proposed the structures, r²SCAN+rVV10 converged them, and any other method is a single point on those. Energies have no zero-point terms. The fastest of the searched reactions is taken for each member, by transition-state theory at 250 °C and 10 Pa, so its sort can change along the series. No rate can exceed the gas's collisions with a site. A star marks what is bound to the surface, and an amorphous face is one small patch, whose sites may not be typical. A product can fall back until its by-product leaves, or until a further step uses it up, which is assumed to take a second. An H atom that splits off an arriving molecule on a metal is assumed not to return. This method's transition states missed our check against measurements: r²SCAN+rVV10 put 18 of 19, mostly of small molecules on silicon and metals, lower against the gas than experiments do, and was off by 0.38 eV on average (76% of their mean size, or 3.7 decades in a rate at 250 °C), and rev-vdW-DF2 by 0.30 eV (59%). A second check judged r²SCAN+rVV10's mean errors by pass marks that we fixed beforehand. Its measurements are mostly of small molecules, and its desorptions mostly of weakly bound ones, near 200 K. The 55 free-energy barriers to desorption from metals were 22% off, mostly too high, which passes, but is no better than guessing one value for all (rev-vdW-DF2 was 30% off, mostly too low, and misses). Without Au and Ag r²SCAN+rVV10's error is 32%, which would miss. The 31 on bare oxides and graphite were 18% off, which passes (rev-vdW-DF2 was 29% off, and misses). The 20 prefactors of desorption were 1.5 decades off, mostly too high, which only just passes, but is no better than guessing one value for all. The 16 free-energy barriers to a first reaction on metals were 26% off, mostly too low, which misses (rev-vdW-DF2 was 26% off, mostly too low, and misses). The 14 free-energy barriers to a layer's decomposition on metals were 51% off, mostly too high, which misses, and is no better than guessing one value for all (rev-vdW-DF2 was 50% off, and misses). The worst was four times too high, in a perfect layer that left its fragments no free site, and 3 more layers gave no value. The 10 chances that a precursor reacts at a collision were 4.2 decades off, too high in 8, which misses, and is no better than guessing one value for all (rev-vdW-DF2 was 4.0 decades off, too high in 8, and misses). About half of those references are our estimates from the dose that saturates a face, whereas the calculation is for its best site. The 12 chances that H₂ or CH₄ reacts at a collision with a metal were 1.6 decades off, too high in 12, which passes (rev-vdW-DF2 was 1.0 decades off, too high in 10, and passes). The 43 full layers' densities were 27% off, which misses. On metals the outcome was right for 42 of 43 molecules that react on heating, and 18 of 27 that leave whole, which misses. Another 5 of its slowest cases hadn't ended. No rate was checked for a precursor of Mo, Ru or Hf, on a native oxide, or for any precursor on a layer. These are calculated steps on ideal slabs, and no forecast of whether or where a film grows, even where the methods agree. A rule that we built on such steps called 22 of 50 published cases of selective deposition rightly (44%), where always saying “no selectivity” gets 25."], "members": [{"member": "H₂ [hydrogen]", "note": "C₂H₃O₂* + H₂ → AcOH + H*. Its cell is the wider one. The layer is crowded, in that its weakest molecule gains 1.5 eV less than a lone one in r²SCAN+rVV10. Any one molecule's loss can relieve that, so a fast loss may only thin the layer.", "r²SCAN+rVV10": 1.66, "rev-vdW-DF2": 1.71, "optB88-vdW": 1.76}, {"member": "H₂O [water]", "note": "C₂H₃O₂* + H₂O → AcOH + OH*. Its saddle is DFT's version of a proposed path's top, and wasn't joined to the reactants and the product, so a higher one may lie on the way. Its cell is the wider one. The layer is crowded, in that its weakest molecule gains 1.5 eV less than a lone one in r²SCAN+rVV10. Any one molecule's loss can relieve that, so a fast loss may only thin the layer.", "r²SCAN+rVV10": 2.31, "rev-vdW-DF2": 2.29, "optB88-vdW": 2.35}, {"member": "NH₃ [ammonia]", "note": "C₂H₃O₂* + NH₃ → AcOH + NH₂*. In r²SCAN+rVV10 its products lie 0.56 eV above that top, which can matter more to its rate. Its cell is the wider one. The layer is crowded, in that its weakest molecule gains 1.5 eV less than a lone one in r²SCAN+rVV10. Any one molecule's loss can relieve that, so a fast loss may only thin the layer.", "r²SCAN+rVV10": 1.57, "rev-vdW-DF2": 1.66, "optB88-vdW": 1.69}], "agreement": {"margin": 0.03, "all methods": {"on_each_member's_sign": {"agree": 3, "disagree": 0}, "on_each_pair's_order": {"agree": 3, "disagree": 0}}, "rev-vdW-DF2 against r²SCAN+rVV10": {"on_each_member's_sign": {"agree": 3, "disagree": 0}, "on_each_pair's_order": {"agree": 3, "disagree": 0}, "mean_difference": 0.04, "mean_absolute_difference_as_percent_of_the_mean_size": 2.9, "mean_absolute_difference_in_changes_between_members_as_percent_of_their_mean_size": 14.9}, "optB88-vdW against r²SCAN+rVV10": {"on_each_member's_sign": {"agree": 3, "disagree": 0}, "on_each_pair's_order": {"agree": 3, "disagree": 0}, "mean_difference": 0.0867, "mean_absolute_difference_as_percent_of_the_mean_size": 4.7, "mean_absolute_difference_in_changes_between_members_as_percent_of_their_mean_size": 10.8}}}, {"quantity": "the fastest reaction's effective free-energy barrier G at 250 °C and 10 Pa, in eV, such that its rate for a site is (kT/h) exp(−G/kT)", "methods_and_checks": ["Each member is the first loss from one small, full layer, of a molecule from its better-held half (or of the nearest pairs, for a disulfide). A molecule's going back as it came is left out of the losses by heat. Which sorts were searched depends on what lies near those molecules, such as a proton of the face's, so a difference between members may be their packings' doing. A lower path, or another reaction altogether, may exist. Plane-wave PAW DFT on slabs in the DFT code. Learned potentials proposed the structures, r²SCAN+rVV10 converged them, and any other method is a single point on those. Energies have no zero-point terms. The fastest of the searched reactions is taken for each member, by transition-state theory at 250 °C and 10 Pa, so its sort can change along the series. No rate can exceed the gas's collisions with a site. A star marks what is bound to the surface, and an amorphous face is one small patch, whose sites may not be typical. A product can fall back until its by-product leaves, or until a further step uses it up, which is assumed to take a second. An H atom that splits off an arriving molecule on a metal is assumed not to return. This method's transition states missed our check against measurements: r²SCAN+rVV10 put 18 of 19, mostly of small molecules on silicon and metals, lower against the gas than experiments do, and was off by 0.38 eV on average (76% of their mean size, or 3.7 decades in a rate at 250 °C), and rev-vdW-DF2 by 0.30 eV (59%). A second check judged r²SCAN+rVV10's mean errors by pass marks that we fixed beforehand. Its measurements are mostly of small molecules, and its desorptions mostly of weakly bound ones, near 200 K. The 55 free-energy barriers to desorption from metals were 22% off, mostly too high, which passes, but is no better than guessing one value for all (rev-vdW-DF2 was 30% off, mostly too low, and misses). Without Au and Ag r²SCAN+rVV10's error is 32%, which would miss. The 31 on bare oxides and graphite were 18% off, which passes (rev-vdW-DF2 was 29% off, and misses). The 20 prefactors of desorption were 1.5 decades off, mostly too high, which only just passes, but is no better than guessing one value for all. The 16 free-energy barriers to a first reaction on metals were 26% off, mostly too low, which misses (rev-vdW-DF2 was 26% off, mostly too low, and misses). The 14 free-energy barriers to a layer's decomposition on metals were 51% off, mostly too high, which misses, and is no better than guessing one value for all (rev-vdW-DF2 was 50% off, and misses). The worst was four times too high, in a perfect layer that left its fragments no free site, and 3 more layers gave no value. The 10 chances that a precursor reacts at a collision were 4.2 decades off, too high in 8, which misses, and is no better than guessing one value for all (rev-vdW-DF2 was 4.0 decades off, too high in 8, and misses). About half of those references are our estimates from the dose that saturates a face, whereas the calculation is for its best site. The 12 chances that H₂ or CH₄ reacts at a collision with a metal were 1.6 decades off, too high in 12, which passes (rev-vdW-DF2 was 1.0 decades off, too high in 10, and passes). The 43 full layers' densities were 27% off, which misses. On metals the outcome was right for 42 of 43 molecules that react on heating, and 18 of 27 that leave whole, which misses. Another 5 of its slowest cases hadn't ended. No rate was checked for a precursor of Mo, Ru or Hf, on a native oxide, or for any precursor on a layer. These are calculated steps on ideal slabs, and no forecast of whether or where a film grows, even where the methods agree. A rule that we built on such steps called 22 of 50 published cases of selective deposition rightly (44%), where always saying “no selectivity” gets 25."], "members": [{"member": "H₂ [hydrogen]", "note": "C₂H₃O₂* + H₂ → AcOH + H*. In r²SCAN+rVV10 that rate is 10^-13.2 s⁻¹. Its cell is the wider one. The layer is crowded, in that its weakest molecule gains 1.5 eV less than a lone one in r²SCAN+rVV10. Any one molecule's loss can relieve that, so a fast loss may only thin the layer.", "r²SCAN+rVV10": 2.72, "rev-vdW-DF2": 2.78, "optB88-vdW": 2.81}, {"member": "H₂O [water]", "note": "C₂H₃O₂* + H₂O → AcOH + OH*. Its saddle is DFT's version of a proposed path's top, and wasn't joined to the reactants and the product, so a higher one may lie on the way. In r²SCAN+rVV10 that rate is 10^-19.8 s⁻¹. Its cell is the wider one. The layer is crowded, in that its weakest molecule gains 1.5 eV less than a lone one in r²SCAN+rVV10. Any one molecule's loss can relieve that, so a fast loss may only thin the layer.", "r²SCAN+rVV10": 3.41, "rev-vdW-DF2": 3.55, "optB88-vdW": 3.55}, {"member": "NH₃ [ammonia]", "note": "C₂H₃O₂* + NH₃ → AcOH + NH₂*. In r²SCAN+rVV10 its products lie 0.56 eV above that top, which can matter more to its rate. In r²SCAN+rVV10 that rate is 10^-12.8 s⁻¹. Its cell is the wider one. The layer is crowded, in that its weakest molecule gains 1.5 eV less than a lone one in r²SCAN+rVV10. Any one molecule's loss can relieve that, so a fast loss may only thin the layer.", "r²SCAN+rVV10": 2.68, "rev-vdW-DF2": 2.82, "optB88-vdW": 2.8}], "agreement": {"margin": 0.05, "all methods": {"on_each_member's_sign": {"agree": 3, "disagree": 0}, "on_each_pair's_order": {"agree": 2, "disagree": 0, "too_close_to_tell": 1}}, "rev-vdW-DF2 against r²SCAN+rVV10": {"on_each_member's_sign": {"agree": 3, "disagree": 0}, "on_each_pair's_order": {"agree": 2, "disagree": 0, "too_close_to_tell": 1}, "mean_difference": 0.113, "mean_absolute_difference_as_percent_of_the_mean_size": 3.9, "mean_absolute_difference_in_changes_between_members_as_percent_of_their_mean_size": 11.0}, "optB88-vdW against r²SCAN+rVV10": {"on_each_member's_sign": {"agree": 3, "disagree": 0}, "on_each_pair's_order": {"agree": 2, "disagree": 0, "too_close_to_tell": 1}, "mean_difference": 0.117, "mean_absolute_difference_as_percent_of_the_mean_size": 4.0, "mean_absolute_difference_in_changes_between_members_as_percent_of_their_mean_size": 6.8}}}]}